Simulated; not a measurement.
{"formula": "LaCoAsO6", "space_group": "C2", "property": "magnetocrystalline anisotropy and orbital moments", "method": {"name": "r²SCAN with spin–orbit coupling, by second variation with a local stand-in for r²SCAN's exchange–correlation kernel in the spins' response", "program": "dft", "known_error": "Our tests hardly cover such a crystal, and so don't give its error."}, "notes": ["These values belong to the calculated collinear order, which may well not be the real one, and another order would have others.", "Orbital moments are means over a site's atoms, within atomic spheres, in second variation, and positive where parallel to the atom's spin.", "The finest k-mesh has 1,440 points, with 70 empty bands and a smearing of 0.05 eV.", "An element's sites are numbered as they come in the structure.", "The remaining notes are on the crystal's structure and ground state.", "The crystal's structure is within 0.1 Å of space group P312.", "In our tests on oxides, the gap in r²SCAN with a U missed measured ones by 0.5 eV on average, and was about as often too wide as too narrow.", "r²SCAN+U can choose the wrong magnetic order, or give one to a crystal that really has none.", "With a U, an order of the d orbitals can distort a crystal far more than it really does."], "caution": "Some of these results are doubtful; see the notes after them.", "values": {"anisotropy_constant_MJ_per_m3": 0.28, "anisotropy_energy_meV_per_magnetic_atom": 0.19, "easy_axis": "[1 0 −0.69]", "hard_axis": "[0.79 0 1]", "direction_is_clear_of_the_known_error": null, "spin_magnetisation_T": 0.11, "orbital_moments_μB": {"spins along [1 0 −0.69]": {"Co": 0.005, "O3": 0.003}, "spins along b": {"Co": 0.037, "O3": 0.0}}}, "structure": {"cell": {"a": 4.915, "b": 8.434, "c": 5.231, "beta": 90.72}, "sites": [["La", "2a", 0, 0, 0], ["Co", "2b", 0, 0.6678, 0.5], ["As", "2b", 0, 0.33, 0.5], ["O", "4c", 0.1194, 0.4938, 0.6985], ["O", "4c", 0.1853, 0.1887, 0.7001], ["O", "4c", 0.195, 0.8063, 0.6995]], "relaxed_in": "r²SCAN+U (U = 2.3 eV on Co)", "starting_structure": "a calculated one from the Alexandria database"}, "ground_state": {"method": "r²SCAN+U", "program": "dft", "energy_above_hull_meV_per_atom": 93, "magnetic_order": "ferromagnetic", "kind_of_order_is_decided_in_this_method": false}, "notes_on_the_results": {"notes": ["These values may be far off, even in sign, since it is an insulator whose Co has 3 of one spin's d orbitals, and 2 of the other's, over 80% full.", "Spin–orbit coupling is added to the collinear state by second variation. In r²SCAN the spin moments within atomic spheres are Co 0.77, O3 0.07 μB. This calculation leaves out the U, so its moments and gap differ from the ground state's. Without spin–orbit coupling, and on a rough k-mesh, the gap is about 0.7 eV.", "The easiest direction comes out as [1 0 −0.69]. Spins along b cost 0.189 meV per magnetic atom more, and along [0.79 0 1], the hardest, 0.245. The barrier between the first two is K = 0.280 MJ/m³, to within about 0.003 from the k-points and their smearing. In our tests on insulators semilocal functionals have missed by as much as this K, so which direction is easiest is in some doubt.", "In meV per magnetic atom, the energy along b less that along [1 0 −0.69] is made of +0.192 from spin–orbit coupling in second variation and −0.003 from the dipolar fields of every atom's moment, an anion's too (without a sample's shape). Half the change in each element's spin–orbit energy is La +0.001, Co +0.179, As +0.001, O −0.003. That splits what two elements cause together equally between them, and would add up to the first part if second order were exact.", "The anisotropy field 2|K|/M would be 6.5 T and the hardness 5.52, but no field, magnetic hardness or energy product is given as a value where μ₀M is under 0.2 T.", "The DFT code's own check of how the spins respond is poor here, so second variation may be far off a self-consistent result.", "The anisotropy is for 0 K, and includes the dipolar energy. We haven't tested the orbital moments against measurements. The anisotropy belongs to the distorted crystal, and can be quite different in space group P312, with which the relaxation began.", "The remaining notes are on the crystal's structure and ground state.", "The crystal's relaxation began in space group P312 with 9 atoms in the primitive cell, and didn't keep that symmetry.", "The magnetic order is undecided, since the lowest states are too close to rank with confidence.", "The gap depends on the order: in r²SCAN+U and on the same k-points, another state, with opposed spins and no net moment, has a gap that is 0.12 eV wider."]}, "run_times": {"this_property": ["r²SCAN single point with force-theorem magnetic anisotropy (9 atoms, 90 k-points, spin-polarised): 79 s on 4 vCPUs (AMD EPYC).", "r²SCAN single point with force-theorem magnetic anisotropy, 2 runs (9 atoms, 180 k-points, spin-polarised): 39 s and 2.2 min (1,440-point k-mesh for the non-self-consistent bands) on 16 vCPUs (AMD EPYC).", "pymatgen, Ewald sums of magnetic dipoles: 2 s on 4 vCPUs (Intel Xeon).", "Together these used 52 vCPU-minutes."]}}